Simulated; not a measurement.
{"formula": "C12H12CdCl2N2O2", "space_group": "P-1", "property": "point defect", "of": {"defect": "Cl vacancy"}, "method": {"name": "HSE06 supercell at one k-point, with the atoms held where r²SCAN+rVV10 left them after a search in PBEsol, and corrected for its size", "program": "VASP 6.6.1, with our DFT code for the band gap and the permittivities, and pydefect 0.10.1 for the correction", "known_error": "Seven anion vacancies' levels were 0.5 eV from measured ones on average."}, "notes": ["Charges from +3 to −1 were calculated, in a supercell of 124 atoms whose images lie 10.4 Å apart. There, at one mean-value k-point, away from Γ, VASP relaxed 15 defect structures with PBEsol, and then, with r²SCAN+rVV10, the best at each charge that the defect held. A relaxation stops, often at its first step in the second functional, once it is predicted to gain under 4 meV more in the first or 8 meV in the second, and that gain is counted. One that runs out of steps may have up to 50 meV left. The size correction (after Kumagai and Oba) uses a static permittivity of 3.9 to 5.6 by axis.", "The remaining notes are on the crystal's structure and ground state.", "The gap in r²SCAN+rVV10 is typically 20 to 30% too narrow, by our tests."], "caution": "Some of these results are doubtful; see the notes after them.", "values": {"host_band_gap_eV": 3.65, "stable_charges": null, "transition_levels": [{"charges": "+1/0", "above_valence_band_eV": null, "below_conduction_band_eV": null}, {"charges": "0/-1", "above_valence_band_eV": null, "below_conduction_band_eV": null}]}, "structure": {"cell": {"a": 3.853, "b": 7.893, "c": 9.94, "alpha": 84.09, "beta": 82.65, "gamma": 83.68}, "sites": [["N", "2i", 0.0152, 0.2154, 0.8044], ["H", "2i", 0.0288, 0.6018, 0.0533], ["H", "2i", 0.0793, 0.9075, 0.6972], ["H", "2i", 0.1955, 0.5969, 0.766], ["H", "2i", 0.184, 0.41, 0.3173], ["H", "2i", 0.4068, 0.6062, 0.1332], ["H", "2i", 0.3437, 0.7023, 0.5309], ["Cd", "1a", 0, 0, 0], ["C", "2i", 0.0201, 0.5129, 0.7345], ["C", "2i", 0.1206, 0.6152, 0.1507], ["C", "2i", 0.1922, 0.2409, 0.6866], ["C", "2i", 0.2687, 0.9464, 0.6127], ["C", "2i", 0.3564, 0.1147, 0.5943], ["C", "2i", 0.4128, 0.8327, 0.519], ["O", "2i", 0.2223, 0.4048, 0.6365], ["Cl", "2i", 0.4186, 0.178, 0.1001]], "relaxed_in": "r²SCAN+rVV10", "starting_structure": "a measured one from the Crystallography Open Database"}, "ground_state": {"method": "r²SCAN+rVV10", "program": "our DFT code", "energy_above_hull_meV_per_atom": 215, "magnetic_order": "none"}, "notes_on_the_results": {"notes": ["VASP then ran HSE06 on two of the defect's structures and on the perfect cell, with the atoms held. Those are the states that were stable in r²SCAN or might become so, and the hybrid hasn't tested any other charge. The valence-band top is the perfect cell's highest level, moved by r²SCAN's step from its k-point to the true top, and the gap of 3.6 eV is HSE06's by our DFT code.", "The study in r²SCAN has these doubts. At a charge of −1, but for the move of the conduction-band bottom to HSE06's, electrons are bound hardly more deeply than in the perfect crystal, if at all, and may lie on the host. So that charge isn't counted. Whether a charge more negative than +1 is stable isn't known, since that turns on an energy that this method can't give. The hybrid ran only on its structures, so a level beside a charge of −1 isn't settled here either.", "As the Fermi level rises through the gap, the defect's charge seems to go from +1 to 0, then −1. (+1/0) isn't settled: at a charge of 0, no state was found that holds its electron, but with a calculated band mass of 1.9 free-electron masses that would be bound too tightly for a hydrogen-like model. Whatever that state's energy, the charges +1 and −1 cross 3.43 eV above the valence-band top and 0.21 eV below the conduction-band bottom, so the donor level is at least that deep. (0/−1) isn't settled: at a charge of 0, no state was found that holds its electron, but with a calculated band mass of 1.9 free-electron masses that would be bound too tightly for a hydrogen-like model. The charge of −1 may not be stable at all, since the state at a charge of 0 may lie lower.", "Counting from the valence-band top, the study from r²SCAN+rVV10's energies, in the same gap, has (+1/−1) unsettled at 3.27 eV. Not all of that study's levels are settled.", "At a charge of +1, its 2 nearest Cd (at first 2.60 to 2.65 Å away) move about 0.3 Å outwards, and its 8 nearest H (at first 2.69 to 3.05 Å away) move about 0.05 Å inwards. At a charge of −1, its 2 nearest Cd (at first 2.60 to 2.65 Å away) move by 0.4 to 0.9 Å inwards, and its 8 nearest H (at first 2.69 to 3.05 Å away) move by up to 0.1 Å outwards and 0.1 Å inwards.", "HSE06 often makes so wide a gap too narrow, by a few tenths of an eV or, in the widest, by over 2 eV, so levels may lie further from one edge or both than is given, and one just inside the true gap may be missed."]}, "run_times": {"this_property": ["Our DFT code, r²SCAN single point, 2 runs (31 atoms): 6 s (36 k-points) and 13 s (144 k-points) on 16 vCPUs (AMD EPYC).", "Our DFT code, r²SCAN single point with band energies, 3 runs (31 atoms, 36 k-points): from 7 s (bands at 15 k-points) to 15 s (bands at 129 k-points) on 16 vCPUs (AMD EPYC), summing to 31 s.", "Our DFT code, HSE06 single point with band energies (31 atoms, 36 k-points, bands at 2 k-points): 2.0 min on 16 vCPUs (AMD EPYC).", "Our DFT code, r²SCAN single point with band energies (31 atoms, 64 k-points, bands at 4 k-points): 9 s on 16 vCPUs (AMD EPYC).", "Our DFT code, r²SCAN DFPT Γ-point phonons, permittivity and Born charges with their ground state (31 atoms, 36 k-points, further k-points of its own for the field's response): 54 s on 16 vCPUs (AMD EPYC).", "pydefect, finite-size charge corrections, 16 runs: 2 to 3 s each on 4 vCPUs (AMD EPYC), summing to 35 s.", "Its runs, timed or not, include those on the perfect crystal, and the semilocal search for the defect's structures."]}}